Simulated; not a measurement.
{"formula": "BiMg2MnO6", "space_group": "Cmcm", "property": "Bader charges", "method": {"name": "r²SCAN+U (U = 1.7 eV on Mn), with Bader's analysis of the density", "program": "our DFT code", "known_error": "In our tests on over 100 crystals, our DFT code's and VASP's mean charges of an element differed by 0.01 e in the median, and by about 0.3 e at most, in perchlorates, where our DFT code's match a calculation with all the electrons."}, "notes": ["Sites are numbered by element in the order of the structure's list, and are given only where an element's atoms differ by 0.05 e or more.", "A Bader charge is not an oxidation state: in a salt it's usually smaller, and in an alloy it also counts how the atoms share the space.", "Our own script averages the atoms' charges, and gives any maximum of the density on a bond between two like atoms of a non-metal or metalloid to those atoms.", "The values leave out spin–orbit coupling.", "The remaining notes are on the crystal's structure and ground state.", "In our tests on oxides, the gap in r²SCAN with a U missed measured ones by 0.5 eV on average, and was about as often too wide as too narrow.", "r²SCAN+U can choose the wrong magnetic order, or give one to a crystal that really has none."], "caution": "The crystal's structure or ground state is in some doubt; see the notes after the results.", "structure": {"cell": {"a": 7.913, "b": 12.197, "c": 5.409}, "sites": [["Bi", "4c", 0, 0.0941, 0.25], ["Mg", "8g", 0.1942, 0.4104, 0.25], ["Mn", "4c", 0, 0.6965, 0.25], ["O", "8e", 0.1687, 0, 0], ["O", "8f", 0, 0.3839, 0.0082], ["O", "8g", 0.1738, 0.7729, 0.25]], "relaxed_in": "r²SCAN+U (U = 1.7 eV on Mn)", "starting_structure": "a calculated one from the Open Quantum Materials Database"}, "values": {"mean_charges_e": {"Bi": 1.9, "Mg": 1.76, "Mn": 2.0, "O": -1.24}, "charges_of_unlike_sites_e": {"O1": -1.39, "O2": -1.23, "O3": -1.1}, "mean_basin_volumes_Å3": {"Bi": 21.2, "Mg": 5.0, "Mn": 7.5, "O": 15.3}}, "ground_state": {"method": "r²SCAN+U", "program": "our DFT code", "energy_above_hull_meV_per_atom": 135, "magnetic_order": "antiferromagnetic", "kind_of_order_is_decided_in_this_method": false}, "notes_on_the_results": {"notes": ["The remaining notes are on the crystal's structure and ground state.", "The magnetic order is undecided, since the lowest states are too close to rank with confidence.", "The gap depends on the order: in r²SCAN+U and on the same k-points, another state, with a net moment of 2.0 μB per formula unit, has a gap that is 0.44 eV narrower."]}, "run_times": {"this_property": ["Our DFT code, r²SCAN+U single point with Bader charges (40 atoms, 96 k-points, spin-polarised): 82 s on 16 vCPUs (AMD EPYC)."]}}